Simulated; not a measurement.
{"formula": "Pt5PbSi", "space_group": "P4/mmm", "property": "plasma frequency and Fermi velocity", "method": {"name": "r²SCAN", "program": "The DFT code and BoltzTraP2 26.3.1", "known_error": "In our tests on 28 metals, its plasma frequencies missed the measured ones by 13% in the median and were mostly too high, most of all in the magnets Fe and FeSn, at 1.7 and 2.6 times the measured."}, "notes": ["BoltzTraP2 interpolated the bands from 175 irreducible k-points. The sums over the Fermi surface are at 300 K, without spin–orbit coupling. The plasma frequency is Drude's, unscreened. All electrons are taken to have one mean free path λ, which isn't calculated. Correlations that make electrons heavier are left out."], "values": {"plasma_frequency_eV": 2.91, "rms_fermi_velocity_1e5_m_per_s": 5.77, "resistivity_times_mean_free_path_1e-16_ohm_m2": 35.4, "lowest_plasma_frequency_eV": 2.71, "highest_plasma_frequency_eV": 3.28, "resistivity_times_mean_free_path_along_best_axis_1e-16_ohm_m2": 28.0, "resistivity_times_mean_free_path_along_worst_axis_1e-16_ohm_m2": 40.8}, "structure": {"cell": {"a": 3.994, "c": 7.219}, "sites": [["Pt", "1a", 0, 0, 0], ["Pt", "4i", 0, 0.5, 0.3033], ["Pb", "1c", 0.5, 0.5, 0], ["Si", "1b", 0, 0, 0.5]], "relaxed_in": "r²SCAN", "starting_structure": "a calculated one from the Materials Project"}, "ground_state": {"method": "r²SCAN", "program": "dft", "energy_above_hull_meV_per_atom": 16, "magnetic_order": "none"}, "notes_on_the_results": {"notes": ["The plasma frequency is 2.71 eV in the ab plane and 3.28 along c, with a root mean square of 2.91. On their own k-mesh, these sums have 0.16 states per eV and atom at the Fermi level.", "The resistivity times λ is 40.8 × 10⁻¹⁶ Ω m² in the ab plane and 28.0 along c, with a harmonic mean of 35.4."]}, "run_times": {"this_property": ["r²SCAN single point with band energies, 2 runs (7 atoms, 384 k-points): 14 s (bands at 175 k-points) and 17 s (bands at 75 k-points) on 4 vCPUs (AMD EPYC).", "r²SCAN single point with band energies (7 atoms, 384 k-points, bands at 320 k-points): 11 s on 16 vCPUs (AMD EPYC).", "BoltzTraP2, band interpolation and Boltzmann transport, 2 runs (7 atoms, 6 bands): 7 s (75 irreducible k-points) and 7 s (175 irreducible k-points) on 4 vCPUs (Intel Xeon).", "Together these used 5.9 vCPU-minutes."]}}